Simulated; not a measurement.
{"formula": "Ir2CoSi", "space_group": "Cmcm", "property": "magnetic ground state among collinear orders", "method": {"name": "r²SCAN", "program": "dft", "known_error": "On metals of V to Ni other than oxides and halides in our tests, it told rightly whether a magnet has a net moment or is an antiferromagnet in 82 of 96, made strong magnets' net moments 14% too large on average, and gave moments to 13 of 22 that have no magnetic order. Its competing phases and elements may have used any of our builds. Put on one zero, their energies agreed within 0.13 meV per atom in nine of ten, but about one magnetic run in fifty ended in another state."}, "notes": ["The moments are spins alone, and a site's is that within a sphere whose radius is about 0.4 of its atom's shortest bond.", "The values with spin–orbit coupling rest on a further run, with no atom moved and the spins started along c. All the others leave it out.", "Moments that are too large can reverse the polarisation's sign, as they do in iron.", "r²SCAN puts the magnetic metals Cr, Fe and Co too low in energy beside many of their compounds, so one that has been made can seem unstable, most of all where that element is among its competing phases.", "In our tests r²SCAN made most magnetic metals' net moments too large, a few by over half. A weak moment can be several times too large, and even a large one may not be real."], "caution": "Some of these results are doubtful; see the notes after them.", "values": {"magnetic_order": "ferromagnetic", "kind_of_order_is_decided_in_this_method": false, "net_moment_μB_per_formula_unit": 2.32, "magnetisation_T": 0.52, "site_moments_μB": {"Ir": 0.23, "Co": 1.99}, "spin_polarisation_at_fermi_level_percent": -5, "with_spin_orbit": {"sizes_of_spin_moments_μB": {"Ir": 0.22, "Co": 1.97}, "net_spin_moment_μB_per_formula_unit": 2.29}, "without_it_on_the_same_k_points": {"sizes_of_spin_moments_μB": {"Ir": 0.23, "Co": 1.99}, "net_spin_moment_μB_per_formula_unit": 2.31}, "list_of_orders": [{"order": "parallel spins", "energy_meV_per_magnetic_atom": 0}, {"order": "spins opposed in none of the Co–Co pairs at 2.79 Å, none at 3.64 Å and all at 5.38 Å", "energy_meV_per_magnetic_atom": 6.3}, {"order": "spins opposed in none of the Co–Co pairs at 2.79 Å, half at 3.64 Å and none at 5.38 Å", "energy_meV_per_magnetic_atom": 50}, {"order": "spins opposed in none of the Co–Co pairs at 2.79 Å, half at 3.64 Å and half at 5.38 Å", "energy_meV_per_magnetic_atom": 54}, {"order": "spins opposed in all of the Co–Co pairs at 2.79 Å, all at 3.64 Å and half at 5.38 Å", "energy_meV_per_magnetic_atom": 125}]}, "structure": {"cell": {"a": 2.791, "b": 10.389, "c": 7.167}, "sites": [["Ir", "8f", 0, 0.1289, 0.0412], ["Co", "4c", 0, 0.4688, 0.25], ["Si", "4c", 0, 0.7599, 0.25]], "relaxed_in": "r²SCAN", "starting_structure": "a calculated one from the Alexandria database"}, "ground_state": {"method": "r²SCAN", "program": "dft", "energy_above_hull_meV_per_atom": 106}, "notes_on_the_results": {"notes": ["By their coarse meshes of k-points, the list's energies can be several meV off.", "The polarisation is averaged over about 0.1 eV, and is negative since it favours the minority spin.", "The magnetic order is undecided, since the lowest states are too close to rank with confidence. One of them has opposed spins and no net moment, and the values are for another.", "This is the lowest state found from 13 collinear starts. The list's distances and energies, per Co, are from rougher runs with fewer k-points, on the structure relaxed from parallel spins. With the two compared states relaxed and with the full k-points, the best other state lies 3.1 meV per Co higher. The list leaves out further states, from +68 up."]}}